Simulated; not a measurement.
{"material": "amorphous Zr₅₅Hf₂₁Ba₁₇Sc₇ oxide", "nominal_atomic_percent": {"Ba": 6.08, "Hf": 7.51, "O": 64.22, "Sc": 2.5, "Zr": 19.68}, "how_its_cells_were_made": "The learned potential PET-MAD-S 1.6 cooled 6 melts of about 100 atoms (starting temperature 3600 to 4400 K) at 79 to 98 K/ps, with its pressure corrected to DFT's, to 45% of their starting temperature, and then to 300 K in a few ps. VASP, in r²SCAN+rVV10 without spin, then relaxed each glass's atoms and volume at 0 K. Springs kept the hot anions from pairing. So fast a quench leaves more disorder than a real glass has, and the composition may really crystallise or unmix.", "cells": 6, "density": {"method": "The volume that VASP's r²SCAN+rVV10 gave after the learned potential's quench.", "known_error": "It was 4% from the measured density (root mean square) in 45 oxide glasses and dense films.", "g_per_cm3": 6.04}, "thermal_conductivity": {"method": "Calculated by the harmonic theory of Allen and Feldman, in r²SCAN+rVV10 without spin, by our plane-wave PAW DFT code. That relaxed each cell's atoms again at its volume, to 0.003 eV/Å, and found its force constants by perturbation theory, at 500 eV and Γ. They were interpolated to 4×4×4 wavevectors, with the long-ranged forces of the Born charges. A mode's diffusivity sums its couplings to the others by the heat flux, and we gave that sum's delta function a Gaussian's standard deviation of 1.1 meV, which is four spacings of the lower half of the modes. The modes have Bose–Einstein statistics, and the structure is frozen at every temperature. Anharmonicity, the long free paths of sound waves, any electrons' heat and a film's interfaces are left out.", "known_error": "It usually reads low, and it failed its check on films. For about 55 bulk oxide glasses at room temperature, it gave a median 0.8 of the measured value, and 0.65 to 1.1 for eight in ten. About a quarter of those were measured as diffusivities, which we multiplied by our own heat capacities. For 19 oxide and nitride films the median was 0.8 too, but that range was 0.5 to 1.6, and it predicted the changes between one laboratory's films no better than assuming none. In–Zn and In–Ga–Zn oxides read 0.45 to 0.75, and no oxide of Hf or Zr could be checked. Other temperatures are nearly unchecked, and the cold values can be much lower still, as Si₃N₄'s was at 100 K.", "numerical_tests": "In tests on three to fourteen oxide cells each, other k-points, a higher cutoff or HSE06 moved the value at 300 K by under 2%. Twice the atoms moved Al₂O₃'s by 2%, and SiO₂'s by −1 ± 8%. VASP's force constants, with our own sum, agreed within 3% in two cells.", "cautions": ["Some of these results are doubtful; see the notes after them."], "at_300_k_w_per_m_k": 0.771, "its_standard_error_over_the_cells": 0.01, "by_cell_at_300_k_w_per_m_k": {"1": 0.795, "2": 0.758, "3": 0.814, "4": 0.786, "5": 0.749, "6": 0.726}, "thermal_diffusivity_at_300_k_mm2_per_s": 0.337, "by_temperature_w_per_m_k": {"100 K": 0.385, "150 K": 0.534, "200 K": 0.642, "250 K": 0.718, "300 K": 0.771, "400 K": 0.837, "500 K": 0.872, "600 K": 0.894}, "notes_on_the_results": {"cautions": ["In cell 3, some interpolated modes away from Γ are imaginary, and are left out."]}}, "minimum_thermal_conductivity": {"method": "Cahill and Pohl's formula, for comparison, with the speeds of sound from Voigt's averages of VASP's r²SCAN+rVV10 elastic constants. For those a learned potential proposed how the ions follow a strain.", "known_error": "For about 75 oxides and nitrides, the value at 300 K was a median 1.0 times the measured one, and 0.7 to 1.6 for eight in ten. Such cells' Young's moduli average about a fifth under the measured ones, so the speeds are probably a tenth low.", "longitudinal_and_transverse_speeds_km_per_s": [5.0, 2.61], "at_300_k_w_per_m_k": 0.88, "at_high_temperature_w_per_m_k": 0.98}, "thermodynamics": {"method": "Our harmonic sums over the same r²SCAN+rVV10 modes of our DFT code, at constant volume.", "known_error": "They weren't checked against measurements. They leave out anharmonicity, expansion, the glass transition and the configurational entropy.", "heat_capacity_j_per_g_k": {"100 K": 0.162, "150 K": 0.242, "200 K": 0.303, "250 K": 0.347, "300 K": 0.378, "400 K": 0.418, "500 K": 0.44, "600 K": 0.453}, "vibrational_entropy_at_300_k_j_per_k_and_mole_of_atoms": 21.1, "zero_point_energy_mev_per_atom": 64.1}, "vibrations": {"method": "Our sums over the same harmonic r²SCAN+rVV10 modes and Allen–Feldman diffusivities of our DFT code, with the cells pooled. A participation ratio is 1 where all atoms share a mode's energy equally.", "known_error": "They weren't checked against measurements. In four cells of various glasses, VASP's wavenumbers agreed within about 5 cm⁻¹ (root mean square). So small a cell describes the lowest band poorly, and overstates a localised mode's participation ratio.", "columns": ["per cent of the modes", "their mean diffusivity in mm²/s", "per cent of the conductivity at 300 K", "their mean participation ratio at Γ", "per cent of the infrared intensity at Γ, by the Born charges of every cell"], "by_wavenumber_per_cm": {"0 to 50": [2.1, 0.748, 6.1, 0.12, 0.2], "50 to 100": [8.6, 0.449, 14.6, 0.19, 0.9], "100 to 150": [9.7, 0.394, 14.2, 0.29, 1.8], "150 to 200": [9.1, 0.348, 11.4, 0.37, 3.5], "200 to 250": [8.7, 0.316, 9.6, 0.38, 5.7], "250 to 300": [8.1, 0.293, 7.8, 0.39, 9.6], "300 to 350": [7.9, 0.296, 7.3, 0.39, 15.1], "350 to 400": [7.3, 0.301, 6.4, 0.35, 15.9], "400 to 450": [7.6, 0.293, 6.0, 0.35, 14.2], "450 to 500": [7.4, 0.289, 5.4, 0.33, 11.6], "500 to 550": [6.3, 0.28, 4.1, 0.29, 7.8], "550 to 600": [5.2, 0.26, 2.8, 0.27, 6.6], "600 to 650": [2.9, 0.223, 1.2, 0.25, 2.3], "650 to 700": [3.1, 0.269, 1.4, 0.25, 1.6], "700 to 750": [3.2, 0.246, 1.2, 0.21, 1.6], "750 to 800": [2.2, 0.156, 0.5, 0.12, 1.1], "800 to 850": [0.7, 0.057, 0.0, 0.06, 0.5]}}, "dielectric_response": {"method": "Perturbation theory in r²SCAN+rVV10 by our DFT code, on a shifted 2×2×2 mesh, with the ions' part from the harmonic modes at Γ. One soft mode can dominate that part in a cell, so these are medians over every cell.", "known_error": "These weren't themselves checked against measurements. In 356 oxide cells both constants were a median 2% above those of a method in VASP, whose static constant erred by about 25% against measured oxides. That one was 1.6 to 1.8 times too high for five of nine films with much La or Zr, and only 0.4 to 0.6 of the four highest measured constants, those of Nb₂O₅, SrTa₂O₆, LaLuO₃ and a bismuth borate.", "electronic_dielectric_constant": 4.21, "static_dielectric_constant": 19.8, "mean_born_charges_e": {"Ba": 2.83, "Hf": 4.76, "O": -2.5, "Sc": 3.75, "Zr": 4.96}}, "run_times": ["r²SCAN+rVV10 relaxation, perturbation theory with a field and Allen–Feldman sums in our DFT code, 6 runs (98 to 101 atoms): 673 to 778 s each on 16 vCPUs (AMD EPYC)."]}